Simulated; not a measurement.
{"formula": "La2CoPtN", "space_group": "P4/mmm", "property": "electric field gradients and quadrupole couplings", "method": {"name": "r²SCAN", "program": "dft", "known_error": "In our tests on 74 crystals, none a known magnet or with a U, 83 quadrupole couplings lay typically 10% from the measured ones, but small ones can be far off, and in four salts with nearly degenerate d orbitals Fe's Mössbauer splittings were mostly 1.6 to 3 times too large."}, "notes": ["The gradients are for atoms at rest. Vzz is the tensor's principal value of largest size. A coupling is the size of eQVzz/h, for the isotope's tabulated quadrupole moment Q (Stone, IAEA, INDC(NDS)-0833, 2021).", "Spin–orbit coupling is left out, which can move the gradients at and beside Pt. In our tests it moved some heavy elements' by next to nothing, and Bi's in Bi₂Se₃ by over half.", "The gradients are those of the magnetic state, whose order, uneven filling of the orbitals or slight distortion can give a site a gradient or an asymmetry that the structure's symmetry forbids. Where it makes a site's atoms differ, the largest is given. An NQR line leaves out the hyperfine field of that order, which would split it.", "The remaining notes are on the crystal's structure and ground state.", "r²SCAN can give a metal moments that are too large, or that the real one lacks, and can choose the wrong order.", "r²SCAN puts the magnetic metals Cr, Fe and Co too low in energy beside many of their compounds, so this crystal's energy above the hull may be too high."], "caution": "Some of these results are doubtful; see the notes after them.", "values": {"sites": {"La": {"Vzz_1e21_V_per_m2": -23.9, "asymmetry": 0.2, "isotope": "139La", "quadrupole_coupling_size_MHz": 119, "highest_NQR_line_MHz": 25.4}, "Co": {"Vzz_1e21_V_per_m2": -8.87, "asymmetry": 0.09, "Vzz_axis": "along c (towards a neighbouring N)", "isotope": "59Co", "quadrupole_coupling_size_MHz": 90.1, "highest_NQR_line_MHz": 19.3}, "Pt": {"Vzz_1e21_V_per_m2": null}, "N": {"Vzz_1e21_V_per_m2": 0.43, "asymmetry": 0.07, "isotope": "14N", "quadrupole_coupling_size_MHz": 0.214, "highest_NQR_line_MHz": 0.164}}}, "structure": {"cell": {"a": 5.198, "c": 3.655}, "sites": [["La", "2e", 0, 0.5, 0.5], ["Co", "1a", 0, 0, 0], ["Pt", "1c", 0.5, 0.5, 0], ["N", "1b", 0, 0, 0.5]], "relaxed_in": "r²SCAN", "starting_structure": "a calculated one from the Alexandria database"}, "ground_state": {"method": "r²SCAN", "program": "dft", "energy_above_hull_meV_per_atom": 135, "magnetic_order": "antiferromagnetic"}, "notes_on_the_results": {"notes": ["In 10²¹ V/m², Vzz comes out as +6.53 (asymmetry 0.08) at Pt. That isn't given as a value, since it's what is left of large parts that cancel, on which our codes have disagreed.", "By Löwdin's projections, Co's d orbitals hold 7.68 electrons, and dxy + dx²−y² − (dxz + dyz)/2 − dz² is +0.43, with z along the axis of Vzz. These counts move charge from anions to cations, so they compare only between sites with like neighbours, and to about 0.03 electron. A positive imbalance makes Vzz more positive, but uneven p orbitals, which aren't counted, often outweigh it.", "At La and N, a coarser mesh of k-points may change the gradient by up to a quarter, or by 0.04 × 10²¹ V/m² where it is small."]}, "run_times": {"this_property": ["r²SCAN single point with electric field gradients, 2 runs (10 atoms, spin-polarised): 69 s (936 k-points) and 2.4 min (2,016 k-points) on 16 vCPUs (Intel Xeon).", "r²SCAN single point (10 atoms, 512 k-points, spin-polarised): 47 s on 16 vCPUs (Intel Xeon).", "Together these used 69 vCPU-minutes."]}}